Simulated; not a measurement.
{"formula": "Co2PdAl3", "space_group": "P4/mmm", "property": "magnetic moments under pressure", "method": {"name": "r²SCAN, from cells of slightly less and more volume with the shape and atoms relaxed, at 0 K", "program": "dft", "known_error": "In our tests of r²SCAN on three strongly magnetic metals, the net moment's fall with pressure was within 12% of the measured one in two of them, but three times too small in YFe₂, and in 29 crystals whose d ln m/d ln V was 1 or more, another meta-GGA found no magnetic order in half, and typically differed by a factor of two in the rest."}, "notes": ["The remaining notes are on the crystal's structure and ground state.", "r²SCAN puts the magnetic metals Cr, Fe and Co too low in energy beside many of their compounds, so one that has been made can seem unstable, most of all where that element is among its competing phases.", "r²SCAN can give a metal moments that are too large, or that the real one lacks, and can choose the wrong order."], "caution": "The crystal's structure or ground state is in some doubt; see the notes after the results.", "values": {"log_moment_slope_with_log_volume": 2.1, "hydrostatic_bulk_modulus_GPa": 172}, "structure": {"cell": {"a": 2.901, "c": 8.849}, "sites": [["Co", "2g", 0, 0, 0.3386], ["Pd", "1a", 0, 0, 0], ["Al", "1d", 0.5, 0.5, 0.5], ["Al", "2h", 0.5, 0.5, 0.1861]], "relaxed_in": "r²SCAN", "starting_structure": "a calculated one from the Alexandria database"}, "ground_state": {"method": "r²SCAN", "program": "dft", "energy_above_hull_meV_per_atom": 24, "magnetic_order": "antiferromagnetic"}, "notes_on_the_results": {"notes": ["With 2% less and more volume (steps of 0.02 in ln V), and the shape and atoms relaxed, in the same magnetic order, the pressure changes by +3.60 and −3.28 GPa, which is a bulk modulus of 172 GPa. Each 1% of volume changes a by 0.33% and c by 0.35%.", "The integral of the spin density's size, which is 0.36 μB per atom, changes by −4.15% when squeezed and by +4.25% when stretched, so d ln m/d ln V is 2.10.", "The remaining notes are on the crystal's structure and ground state.", "In its magnetic order, a distortion strains the crystal by up to 1.4%, which is averaged out in the structure that is given."]}, "run_times": {"this_property": ["r²SCAN relaxation in a fixed cell, 6 runs (12 atoms, 576 k-points, spin-polarised): from 14 s to 47 s (both of those: 3 steps) on 16 vCPUs, summing to 2.5 min."]}}